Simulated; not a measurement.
{"series": "Ions by the loss of X from NiIX, in the gas", "what_changes": "the ligand X", "about": "These values are gathered from the members' own records, and the series may have further members that aren't given here. A pair of members is compared in the methods that have both. The methods disagree on it if two put it in opposite orders, each by more than any stated margin, and it's otherwise too close to tell if one is within that margin. Signs are counted likewise. A percentage is null where the mean size is within the margin. Agreement between methods doesn't show that they're right.", "quantities": [{"quantity": "the threshold at 0 K of dissociative attachment, with the electron on what is lost, in eV", "methods_and_checks": ["A threshold is the least energy that an electron has to bring for the parts at rest, with no barrier or resonance calculated, and a negative one means that the step gives out energy. Single points in PySCF, in a triple-zeta basis with diffuse functions (quadruple zeta for CCSD(T)), on ωB97X-D3(BJ) structures, with a shared spin–orbit shift and, unless the value is vertical, zero-point energy. A member may never have been made. Each ion has the lowest form that any start reached. Other isomers weren't searched for, and may lie lower. Thresholds of attachment aren't checked against measurements."], "members": [{"member": "e⁻ + NiHI → NiI + H⁻ (X = H)", "note": "In r²SCAN-D4, NiHI slid away from the electronic state that it started in.", "ωB97M-V": 1.36, "PBE0-D3(BJ)": 1.58, "r²SCAN-D4": 1.9, "B2GP-PLYP-D3(BJ)": 1.1, "CCSD(T)": 1.43}, {"member": "e⁻ + NiI2 → NiI + I⁻ (X = I)", "ωB97M-V": -0.7, "PBE0-D3(BJ)": -0.42, "r²SCAN-D4": 0.01, "B2GP-PLYP-D3(BJ)": -1.05, "CCSD(T)": -0.56}, {"member": "e⁻ + NiI(NH2) → NiI + NH2⁻ (X = NH2, amido)", "ωB97M-V": 2.12, "PBE0-D3(BJ)": 2.36, "r²SCAN-D4": 2.69, "B2GP-PLYP-D3(BJ)": 1.68, "CCSD(T)": 2.22}], "agreement": {"margin": 0.05, "all methods": {"on_each_member's_sign": {"agree": 2, "disagree": 0, "too_close_to_tell": 1}, "on_each_pair's_order": {"agree": 3, "disagree": 0}}, "PBE0-D3(BJ) against ωB97M-V": {"on_each_member's_sign": {"agree": 3, "disagree": 0}, "on_each_pair's_order": {"agree": 3, "disagree": 0}, "mean_difference": 0.247, "mean_absolute_difference_as_percent_of_the_mean_size": 17.7, "mean_absolute_difference_in_changes_between_members_as_percent_of_their_mean_size": 2.1}, "r²SCAN-D4 against ωB97M-V": {"on_each_member's_sign": {"agree": 2, "disagree": 0, "too_close_to_tell": 1}, "on_each_pair's_order": {"agree": 3, "disagree": 0}, "mean_difference": 0.607, "mean_absolute_difference_as_percent_of_the_mean_size": 43.5, "mean_absolute_difference_in_changes_between_members_as_percent_of_their_mean_size": 6.0}, "B2GP-PLYP-D3(BJ) against ωB97M-V": {"on_each_member's_sign": {"agree": 3, "disagree": 0}, "on_each_pair's_order": {"agree": 3, "disagree": 0}, "mean_difference": -0.35, "mean_absolute_difference_as_percent_of_the_mean_size": 25.1, "mean_absolute_difference_in_changes_between_members_as_percent_of_their_mean_size": 6.4}, "CCSD(T) against ωB97M-V": {"on_each_member's_sign": {"agree": 3, "disagree": 0}, "on_each_pair's_order": {"agree": 3, "disagree": 0}, "mean_difference": 0.103, "mean_absolute_difference_as_percent_of_the_mean_size": 7.4, "mean_absolute_difference_in_changes_between_members_as_percent_of_their_mean_size": 2.5}}}, {"quantity": "the threshold at 0 K of dissociative ionisation, in eV", "methods_and_checks": ["A threshold is the least energy that an electron has to bring for the parts at rest, with no barrier or resonance calculated, and a negative one means that the step gives out energy. Single points in PySCF, in a triple-zeta basis with diffuse functions (quadruple zeta for CCSD(T)), on ωB97X-D3(BJ) structures, with a shared spin–orbit shift and, unless the value is vertical, zero-point energy. A member may never have been made. Each ion has the lowest form that any start reached. Other isomers weren't searched for, and may lie lower. The check that follows covers only the members that are marked as within it. On 16 measured thresholds of dissociative ionisation (of halomethanes, three hydrides and three carbonyls), ωB97M-V is off by a mean of 0.25 eV (2.1%), which passes the limit of 3% that was set beforehand, as do its trends."], "members": [{"member": "e⁻ + NiHI → NiI⁺ + H + 2 e⁻ (X = H)", "note": "The methods disagree on the spin of NiI⁺: the singlet is lower in B2GP-PLYP-D3(BJ), by up to 0.43 eV. The relaxed NiI⁺ is taken as the triplet in every method. In r²SCAN-D4, NiHI slid away from the electronic state that it started in. Its own record has more doubts.", "ωB97M-V": 10.71, "PBE0-D3(BJ)": 10.6, "r²SCAN-D4": 10.69, "B2GP-PLYP-D3(BJ)": 10.88, "CCSD(T)": 10.81}, {"member": "e⁻ + NiI2 → NiI⁺ + I + 2 e⁻ (X = I)", "note": "The methods disagree on the spin of NiI⁺: the singlet is lower in B2GP-PLYP-D3(BJ), by up to 0.43 eV. The relaxed NiI⁺ is taken as the triplet in every method. The spin–orbit shift, which is only rough for a transition metal's ions, is 0.45 eV for this value. Its own record has more doubts.", "ωB97M-V": 10.82, "PBE0-D3(BJ)": 10.98, "r²SCAN-D4": 11.13, "B2GP-PLYP-D3(BJ)": 11.14, "CCSD(T)": 11.04}, {"member": "e⁻ + NiI(NH2) → NiI⁺ + NH2 + 2 e⁻ (X = NH2, amido)", "note": "The methods disagree on the spin of NiI⁺: the singlet is lower in B2GP-PLYP-D3(BJ), by up to 0.43 eV. The relaxed NiI⁺ is taken as the triplet in every method. In B2GP-PLYP-D3(BJ), NiI⁺ slid away from the electronic state that it started in.", "ωB97M-V": 11.38, "PBE0-D3(BJ)": 11.34, "r²SCAN-D4": 11.34, "B2GP-PLYP-D3(BJ)": 11.6, "CCSD(T)": 11.6}], "agreement": {"margin": 0.05, "all methods": {"on_each_member's_sign": {"agree": 3, "disagree": 0}, "on_each_pair's_order": {"agree": 3, "disagree": 0}}, "PBE0-D3(BJ) against ωB97M-V": {"on_each_member's_sign": {"agree": 3, "disagree": 0}, "on_each_pair's_order": {"agree": 3, "disagree": 0}, "mean_difference": 0.00333, "mean_absolute_difference_as_percent_of_the_mean_size": 0.9, "mean_absolute_difference_in_changes_between_members_as_percent_of_their_mean_size": 40.3}, "r²SCAN-D4 against ωB97M-V": {"on_each_member's_sign": {"agree": 3, "disagree": 0}, "on_each_pair's_order": {"agree": 3, "disagree": 0}, "mean_difference": 0.0833, "mean_absolute_difference_as_percent_of_the_mean_size": 1.1, "mean_absolute_difference_in_changes_between_members_as_percent_of_their_mean_size": 52.2}, "B2GP-PLYP-D3(BJ) against ωB97M-V": {"on_each_member's_sign": {"agree": 3, "disagree": 0}, "on_each_pair's_order": {"agree": 3, "disagree": 0}, "mean_difference": 0.237, "mean_absolute_difference_as_percent_of_the_mean_size": 2.2, "mean_absolute_difference_in_changes_between_members_as_percent_of_their_mean_size": 22.4}, "CCSD(T) against ωB97M-V": {"on_each_member's_sign": {"agree": 3, "disagree": 0}, "on_each_pair's_order": {"agree": 3, "disagree": 0}, "mean_difference": 0.18, "mean_absolute_difference_as_percent_of_the_mean_size": 1.6, "mean_absolute_difference_in_changes_between_members_as_percent_of_their_mean_size": 17.9}}}, {"quantity": "the threshold at 0 K of dissociative attachment, with the electron on what remains, in eV", "methods_and_checks": ["A threshold is the least energy that an electron has to bring for the parts at rest, with no barrier or resonance calculated, and a negative one means that the step gives out energy. Single points in PySCF, in a triple-zeta basis with diffuse functions (quadruple zeta for CCSD(T)), on ωB97X-D3(BJ) structures, with a shared spin–orbit shift and, unless the value is vertical, zero-point energy. A member may never have been made. Each ion has the lowest form that any start reached. Other isomers weren't searched for, and may lie lower. Thresholds of attachment aren't checked against measurements."], "members": [{"member": "e⁻ + NiHI → NiI⁻ + H (X = H)", "note": "The methods disagree on the spin of NiI⁻: the singlet is lower in B2GP-PLYP-D3(BJ), by up to 0.68 eV. The relaxed NiI⁻ is taken as the triplet in every method. In r²SCAN-D4, NiHI slid away from the electronic state that it started in. Its own record has more doubts.", "ωB97M-V": 0.76, "PBE0-D3(BJ)": 0.73, "r²SCAN-D4": 0.93, "CCSD(T)": 0.79}, {"member": "e⁻ + NiI2 → NiI⁻ + I (X = I)", "note": "The methods disagree on the spin of NiI⁻: the singlet is lower in B2GP-PLYP-D3(BJ), by up to 0.68 eV. The relaxed NiI⁻ is taken as the triplet in every method. In B2GP-PLYP-D3(BJ), NiI⁻ slid away from the electronic state that it started in.", "ωB97M-V": 0.87, "r²SCAN-D4": 1.36, "B2GP-PLYP-D3(BJ)": 1.37, "CCSD(T)": 1.02}, {"member": "e⁻ + NiI(NH2) → NiI⁻ + NH2 (X = NH2, amido)", "note": "The methods disagree on the spin of NiI⁻: the singlet is lower in B2GP-PLYP-D3(BJ), by up to 0.68 eV. The relaxed NiI⁻ is taken as the triplet in every method. In B2GP-PLYP-D3(BJ), NiI⁻ slid away from the electronic state that it started in.", "ωB97M-V": 1.43, "PBE0-D3(BJ)": 1.46, "r²SCAN-D4": 1.57, "B2GP-PLYP-D3(BJ)": 1.83, "CCSD(T)": 1.58}]}]}